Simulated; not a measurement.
{"formula": "Ag5Zn6Ga", "space_group": "Immm", "property": "optical response and colour of a metal", "method": {"name": "r²SCAN", "program": "dft", "known_error": "In our tests on 21 metals, its reflectance near 633 nm missed the measured one by 4 percentage points in the median, but by 19 to 28 in copper, TiN and AuAl₂, and in an earlier test by 38 in VN."}, "notes": ["The spectrum is that of independent particles, without local fields or spin–orbit coupling. The free electrons' damping isn't calculated, but taken as 0.1 eV. The transitions between bands are smeared by 0.1 eV, and their lifetimes, which would smooth peaks and dips, are left out.", "A reflectance is a flat surface's at normal incidence, and the colour is that of its mirror reflection in daylight. They and ε are means over polarisations. The film is free-standing and has that mean ε, and the sunlight is AM1.5G. The sphere is far smaller than the wavelength, and a value for a range is a mean over photon energy.", "r²SCAN puts the filled d bands of Ag too high, so any transitions from them begin too low, in a true metal by some tenths of an eV.", "The lowest plasmon is taken as the first energy at which ε₁ rises through zero with an ε₂ under 2, or under 5 if that zero is sharp. The strongest peak of energy loss can lie far higher. Over 8 eV ε₁ often grazes zero, so the plasmon can be many eV wide, and another zero could have counted. Its energy hasn't been tested against measurement."], "structure": {"cell": {"a": 4.103, "b": 7.309, "c": 12.42}, "sites": [["Ag", "2a", 0, 0, 0], ["Ag", "4i", 0, 0, 0.3313], ["Ag", "4j", 0.5, 0, 0.1643], ["Zn", "4h", 0, 0.2454, 0.5], ["Zn", "8l", 0, 0.2518, 0.1658], ["Ga", "2d", 0.5, 0, 0.5]], "relaxed_in": "r²SCAN", "starting_structure": "a calculated one from the Alexandria database"}, "values": {"unscreened_plasma_energy_of_free_electrons_eV": 7.68, "least_unscreened_plasma_energy_over_polarisations_eV": 6.74, "polarisation_of_plasmon_and_onset": "along b", "lowest_plasmon_eV": 10.12, "interband_onset_eV": null, "reflectance_percent": {"450 nm": 72, "550 nm": 75, "633 nm": 75, "650 nm": 75}, "permittivity_at_633_nm": {"ε1": -20, "ε2": 20}, "interband_ε2": {"0.5 eV": 86, "0.75 eV": 57, "1 eV": 39, "1.25 eV": 27, "1.5 eV": 22, "2 eV": 19, "3 eV": 9.5, "5 eV": 2.5}, "plasmonic_quality_−ε1/ε2_at_633_nm": 0.97, "colour_CIELAB": {"L*": 89, "a*": -1, "b*": 1, "C*": 1}, "sunlight_absorbed_by_an_opaque_piece_percent": 20, "daylight_through_a_10_nm_film_percent": 19, "width_of_hyperbolic_range_eV": 0.0, "absorption_of_a_small_sphere_in_water_um2_per_um3": {"400 to 700 nm": 11, "700 to 1350 nm": 2.3}, "mean_interband_ε2_from_800_to_2500_nm": 43}, "ground_state": {"method": "r²SCAN", "program": "dft", "energy_above_hull_meV_per_atom": 42, "magnetic_order": "none"}, "notes_on_the_results": {"notes": ["The free electrons' plasma energy is 7.68 eV (7.7 along a, 8.5 along b and 6.7 along c). The plasmon is given for light polarised along b, where the crystal conducts best. With the transitions between bands, the lowest plasmon lies at 10.12 eV, where that polarisation's ε₁ rises through zero and ε₂, with the free electrons' part, is 1.5.", "For light polarised along b, the ε₂ of the transitions between bands is already over 1 at 0.3 eV, the lowest energy that is looked at, so no onset is given. A clear window, in which it stays under 1 just above the plasmon, is looked for only where the plasmon lies under 5 eV.", "At 633 nm, depending on the polarisation, it reflects 70% along a, 78% along b and 76% along c, a contrast of 8 points.", "Between 0.5 and 5 eV, a small sphere of it in water absorbs with its most prominent peak at 4.87 eV, where its cross-section for each volume is 213 μm² per μm³ and ε is −3.5 + 1.9i for the polarisation that absorbs most. The sphere's plasmon needs ε₁ near −3.5 and a small ε₂.", "The remaining notes are on the crystal's structure and ground state.", "The crystal's relaxation began in space group C2/m with 12 atoms in the primitive cell, and ended within 0.03 Å of the higher symmetry of space group Immm."]}, "run_times": {"this_property": ["r²SCAN single point with independent-particle optics (12 atoms, 324 k-points, 162-point k-mesh for the optics, 149 bands, k·p interpolation between the k-points): 1.9 min on 4 vCPUs (AMD EPYC)."]}}